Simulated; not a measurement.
{"formula": "IrTaO4", "space_group": "I4_1md", "property": "vacancy", "of": {"defect": "Ir vacancy", "charge": 0}, "method": {"name": "r²SCAN supercell, relaxed in a fixed cell", "program": "dft", "known_error": "In 25 pure metals the vacancy's energy was 0.3 eV from the measured one on average and up to 1.1 eV off, and five vacancies other than O's in compounds with a gap were 0.2 to 1.1 eV too low; no alloy or metallic compound was checked, and of magnetic compounds only two oxides, whose O vacancies were 0.3 and 0.9 eV too high."}, "notes": ["It is in a supercell of 96 atoms that repeats every 11.3 Å.", "Only the neutral defect was calculated, though in a crystal with a gap a charged one may cost less.", "The values leave out spin–orbit coupling.", "The remaining notes are on the crystal's structure and ground state.", "In our tests on compounds of Rh, Ir, Pd, Pt or Au with oxygen or a halogen, the gap in r²SCAN was typically 30 to 50% narrower than HSE06's, which may itself be too wide.", "With spin–orbit coupling a gap in r²SCAN is usually too narrow, so it needn't be nearer the real one than the gap without."], "caution": "Some of these results are doubtful; see the notes after them.", "values": {"formation_energy_with_its_atom_put_in_its_element_eV": 0.18, "the_same_with_no_atom_moved_eV": 2.79, "element_as": "fcc Ir (space group Fm-3m)", "change_of_net_moment_muB": null}, "structure": {"cell": {"a": 6.756, "c": 5.97}, "sites": [["Ir", "4a", 0, 0, 0], ["Ta", "4a", 0, 0, 0.4809], ["O", "8b", 0, 0.1978, 0.7387], ["O", "8b", 0, 0.2054, 0.2591]], "relaxed_in": "r²SCAN", "starting_structure": "a calculated one from the Alexandria database"}, "ground_state": {"method": "r²SCAN", "program": "dft", "energy_above_hull_meV_per_atom": 95, "magnetic_order": "none"}, "notes_on_the_results": {"notes": ["Relaxing moves the nearest atoms: 6 O by 0.03 to 0.25 Å outwards.", "It has no moment in this cell, where both spins share an odd number of electrons equally, though a lone vacancy would have at least one unpaired. A state with 2.2 μB lies 0.12 eV lower in this cell. It was set aside, since it lies higher once each has its estimated correction for band filling. That estimate is rough for such a vacancy, so its moment is unsure. The crystal's gap in r²SCAN is 1.40 eV, and the vacancy leaves 3.0 holes in the valence band or near it. Electrons or holes crowd the band of so small a cell, and an estimate of that, 0.35 eV, has been taken off the energy. Even so, the vacancy's energy can lie 0.5 eV from a lone one's.", "Many real oxides, nitrides and halides trap a hole on one or two anions beside a cation's vacancy, and a functional without exact exchange tends to spread it. So such a vacancy's empty levels may lie much deeper in the gap, and nothing here shows that it is a shallow acceptor.", "A learned potential (PET-OMat) gave DFT its first guess, and found no other low minimum by pushing the atoms around this vacancy. Nine further starting structures for DFT had a new bond or two between the vacancy's anions, or one anion moved into the empty site. One of the second kind gave the lowest form. Also relaxed: the same site from a starting structure with bonded anions, 0.02 eV higher, but 0.09 eV lower without our estimates for crowded bands (its largest move is Ta's 0.37 Å); the same site from its first guess, 0.05 eV higher (its largest move is Ta's 0.30 Å); the same site from a starting structure with bonded anions, 5.77 eV higher (its largest move is O's 0.61 Å and its shortest new contact is O–O at 1.51 Å).", "The crystal lies above a mixture that has elemental Ir, so Ir's chemical potential in it may be above the element's, which would raise the energy by as much."]}, "run_times": {"this_property": ["The learned potential PET-OMat, relaxations of a supercell with a vacancy (95 atoms, 1 defect position): 55 s on 16 vCPUs (Intel Xeon).", "r²SCAN relaxation in a fixed cell, 20 runs (4 k-points): from 26 s (96 atoms, 6 steps) to 2.1 min (95 atoms, spin-polarised, 10 steps) on 16 vCPUs (AMD EPYC), summing to 22 min.", "r²SCAN single point, 34 runs: from 24 s (95 atoms, 4 k-points, spin-polarised) to 3.0 min (95 atoms, 3×3×3 k-mesh, spin-polarised) on 16 vCPUs (AMD EPYC), summing to 26 min.", "r²SCAN single point (95 atoms, 4 k-points): 41 s on 4 vCPUs (AMD EPYC).", "r²SCAN single point, 2 runs (12 atoms): 3 s (32 k-points) and 9 s (6×6×6 k-mesh) on 4 vCPUs.", "Together these used 13 vCPU-hours.", "Its runs, timed or not, include those on the perfect crystal, but not any shared ones behind its element's energy."]}}